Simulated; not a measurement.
{"formula": "Zr4SnC2", "space_group": "Cmcm", "property": "relaxed structure and formation energy", "method": {"name": "r²SCAN", "program": "dft", "known_error": "On alloys and other crystals with few anions or none in our tests, it missed measured formation enthalpies by 0.05 eV per atom and volumes by 1.5% on average. Its competing phases and elements may have used any of our builds. Put on one zero, their energies agreed within 0.13 meV per atom in nine of ten, but about one magnetic run in fifty ended in another state."}, "notes": ["A learned potential took the relaxation's first steps, and DFT finished it. No distortion of lower symmetry was looked for, except any that an order of spins or orbitals brings, so the crystal may be unstable against one.", "The values with spin–orbit coupling rest on a further run, with no atom moved. All the others leave it out.", "The hull is built from a list of measured and predicted phases of these elements, in the same method. Most of those were relaxed by a learned potential and then loosely by DFT, which in a few left the potential's cell as it was.", "In our tests the cohesive energies of 22 transition metals missed by 0.4 eV per atom on average, and a compound carries its elements' errors in proportion.", "The states at the Fermi level are averaged over about 0.1 eV.", "A label such as Zr1 counts that element's sites, in the structure's order.", "Our list of phases has no other structure of this formula, so none was compared.", "r²SCAN puts grey tin, the reference for Sn, about 0.1 eV per atom too far below white tin, the metal (against the real difference in Mehl et al., arXiv:2010.07168). So a metal's formation energy can be about 0.1 eV too high for each Sn atom, as our fit to measured intermetallics also finds, with a wide scatter. That changes its energy above the hull only where elemental Sn is a competing phase."], "values": {"formation_energy_eV_per_atom": -0.785, "energy_above_hull_meV_per_atom": 77, "cohesive_energy_eV_per_atom": 6.68, "band_gap_eV": 0.0, "states_at_fermi_level_per_eV_per_atom": 0.39, "unenhanced_sommerfeld_coefficient_mJ_per_K2_per_mol_of_atoms": 0.91, "density_g_per_cm3": 6.93, "volume_Å3_per_atom": 17.37, "magnetic_order": "none", "formation_energy_with_spin_orbit_eV_per_atom": -0.787, "band_gap_with_spin_orbit_eV": 0.0, "states_at_fermi_level_with_spin_orbit_per_eV_per_atom": 0.39, "dimensions_of_bonding": 3, "is_polar": false, "nearest_neighbours_Å": {"Zr–C": 2.3, "Zr–Sn": 2.87}, "neighbours": {"Zr1": "4 C at 2.45 Å, 12 Zr at 3.24 to 3.64 Å and 2 Sn at 3.28 Å", "Zr2": "2 C at 2.37 Å (154° apart), 2 Sn at 2.87 Å and 10 Zr (4 at 3.18, 2 at 3.47 and 4 at 3.64 Å) [1 more Sn at 3.49 Å]", "Zr3": "3 C (2 at 2.30 and 1 at 2.31 Å), 2 Sn at 2.93 Å and 10 Zr at 3.03 to 3.60 Å", "Sn": "8 Zr (2 at 2.87, 4 at 2.93 and 2 at 3.28 Å)", "C": "6 Zr at 2.30 to 2.45 Å [CZr₆ octahedron, angles 82 to 98°]"}, "shortest_distances_of_other_pairs_Å": {"Sn–Sn": 3.47}, "lowest_mixture_of_other_formulas": [{"formula": "Zr3SnC", "space_group": "Cmcm", "share_of_atoms": 0.595, "formation_energy_eV_per_atom": -0.792, "structure_is_from": "OQMD"}, {"formula": "Zr6C5", "space_group": "C2/m", "share_of_atoms": 0.262, "formation_energy_eV_per_atom": -0.975, "structure_is_from": "Alexandria"}, {"formula": "Zr3SnC2", "space_group": "P6_3/mmc", "share_of_atoms": 0.143, "formation_energy_eV_per_atom": -0.951, "structure_is_by_analogy": true}], "energy_above_that_mixture_meV_per_atom": 77}, "structure": {"cell": {"a": 3.467, "b": 11.548, "c": 12.146}, "sites": [["Zr", "4a", 0, 0, 0], ["Zr", "4c", 0, 0.4108, 0.25], ["Zr", "8f", 0, 0.2592, 0.6017], ["Sn", "4c", 0, 0.1084, 0.25], ["C", "8f", 0, 0.3647, 0.0602]], "relaxed_in": "r²SCAN", "before_relaxation": {"source": "a calculated one from the Alexandria database", "space_group": "Cmcm", "cell": {"a": 3.48, "b": 11.563, "c": 12.2}, "sites": [["Zr", "4a", 0, 0, 0], ["Zr", "4c", 0, 0.4103, 0.25], ["Zr", "8f", 0, 0.2594, 0.6016], ["Sn", "4c", 0, 0.1086, 0.25], ["C", "8f", 0, 0.3651, 0.0602]]}}, "notes_on_the_results": {"notes": ["Through its 4 C, Zr1 shares edges with 4 Zr, and corners with 12 Zr (Zr–C–Zr 95 to 175°). Through its 2 C, Zr2 shares corners with 10 Zr (Zr–C–Zr 86 to 161°). Through its 3 C, Zr3 shares edges with 3 Zr, and corners with 9 Zr (Zr–C–Zr 86 to 175°). That count leaves out Sn.", "The formation energy is relative to ω-Zr (lower in r²SCAN than its usual form), grey Sn and graphite.", "No lower state came from starting with parallel spins."]}, "run_times": {"relaxation_and_ground_state": ["The learned potential PET-MAD, first guess at the structure, which DFT may not use (14 atoms): 18 s on 4 vCPUs (AMD EPYC).", "r²SCAN single point, 2 runs (14 atoms): 17 s (180 k-points, light settings) and 20 s (48 k-points, spin-polarised) on 4 vCPUs (Intel Xeon).", "r²SCAN single point, 3 runs (14 atoms): from 7 s (180 k-points, spin-polarised, light settings) to 12 s (384 k-points) on 16 vCPUs, summing to 26 s.", "r²SCAN relaxation (14 atoms, 192 k-points, 6 steps): 30 s on 16 vCPUs (Intel Xeon).", "r²SCAN single point with band energies (14 atoms, 192 k-points, bands at 198 k-points): 14 s on 16 vCPUs (AMD EPYC).", "r²SCAN single point with density of states (14 atoms, 96 k-points, 768-point k-mesh for the density of states): 10 s on 16 vCPUs (AMD EPYC).", "r²SCAN+SOC single point with density of states (14 atoms, 96 k-points, 768-point k-mesh for the density of states): 33 s on 16 vCPUs (Intel Xeon).", "Together these used 34 vCPU-minutes."]}}